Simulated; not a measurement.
{"formula": "LaMg5Ir2", "space_group": "Immm", "property": "surface energy and work function", "of": {"face": "(1 0 0)", "termination": "LaMg5Ir2, with LaMg5Ir2 at 2.11 Å beneath it as cut"}, "method": {"name": "r²SCAN on a slab", "program": "dft", "known_error": "In our r²SCAN tests, work functions were 0.2 eV too low on average and up to 0.7 (37 faces of 16 crystals), and five elements' mean surface energies within 21% of measurement; compounds' are untested."}, "notes": ["The surface stress is rough: in our test on one face of a metal, it went from 0.8 to 1.9 N/m with the mesh and the thickness.", "The cut breaks 14.9 Mg–Mg (2.86 to 3.07 Å), 9.9 La–Mg (3.76 Å), 9.9 Mg–Ir (2.75 Å) and 5.0 La–Ir (3.09 Å) bonds per nm², for the two new faces together.", "The slab is bare and stoichiometric. A learned potential (PET-OMat) chose its cut and starting positions, from which r²SCAN relaxed it. A reconstruction may have been missed, and no other thickness was tried.", "The values leave out spin–orbit coupling."], "values": {"surface_energy_J_per_m2": 1.12, "work_function_eV": 3.6, "tensile_surface_stress_averaged_over_directions_N_per_m": 0.8, "outer_atoms_move_out_from_slab_middle_A": {"La": -0.36, "Mg": {"least": 0.08, "greatest": 0.18}, "Ir": -0.2}}, "structure": {"cell": {"a": 4.213, "b": 8.243, "c": 9.772}, "sites": [["La", "2a", 0, 0, 0], ["Mg", "2d", 0.5, 0, 0.5], ["Mg", "8l", 0, 0.1804, 0.3296], ["Ir", "4j", 0.5, 0, 0.2313]], "relaxed_in": "r²SCAN", "starting_structure": "a calculated one from the Alexandria database", "slab": {"atoms": 40, "thickness_A": 10.5, "surface_cell": {"a": 8.24, "b": 9.77, "gamma": 90.0}}}, "ground_state": {"method": "r²SCAN", "program": "dft", "energy_above_hull_meV_per_atom": 13, "magnetic_order": "none"}, "run_times": {"this_property": ["The learned potential PET-OMat, first guess at the structure, which DFT may not use (8 atoms): 8 s on 4 vCPUs (Intel Xeon).", "The learned potential PET-OMat, screening and relaxations of candidate slabs, 4 runs (at most 112 atoms): from 32 s (1 face) to 3.2 min (13 faces) on 16 vCPUs, summing to 5.5 min.", "r²SCAN relaxation in a fixed cell, 4 runs (cell with vacuum): from 25 s (24 atoms, 36 k-points, 4 steps) to 70 s (32 atoms, 27 k-points, 6 steps) on 16 vCPUs (Intel Xeon), summing to 3.6 min.", "r²SCAN single point, 7 runs: from 38 s (24 atoms, 78 k-points, cell with vacuum) to 1.9 min (32 atoms, 65 k-points, cell with vacuum) on 16 vCPUs (Intel Xeon), summing to 8.5 min.", "Together these used 4.7 vCPU-hours.", "These runs were for 4 cuts of its faces together."]}}